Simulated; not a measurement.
{"property": "adsorption energy", "adsorbate": "NMe3", "adsorbate_name": "trimethylamine", "adsorbate_formula": "C3H9N", "surface": "Ir(111), with a quarter layer of O in fcc hollows (2×2)", "series": ["Adsorption of ammonia and the methylamines on Ir(111), with a quarter layer of O in fcc hollows (2×2), changing the number of methyl groups", "Adsorption of NMe3 on metals with adsorbed O, changing the metal, with its usual cover of O"], "definition": "The energy of the slab with one adsorbate, less those of the relaxed clean slab and the free adsorbate, so that a negative one means binding. It has no zero-point, thermal or spin–orbit term.", "method": "Plane-wave PAW DFT, with a dipole correction and Gaussian smearing of 0.2 eV, extrapolated to none. r²SCAN+rVV10 relaxed the slabs at a cutoff of 570 eV with a shifted 2×2 mesh, and their energies are single points with a shifted 3×3 mesh. rev-vdW-DF2 and vdW-DF2 each relaxed the lowest structure and its references again, with no search of its own (so a looser form may be lower in it) and with the slab scaled to its own lattice, at 510 eV (570 for vdW-DF2). The free adsorbate is in a box, at Γ with 0.01 eV of smearing, relaxed from a conformer that the learned potential OrbMol chose. The DFT code's cutoffs are the middle of a smooth edge, and its single points have its search for lower electronic states. The slab's runs have no spin.", "slab": "The slab was cut from the bulk crystal, with 4 atomic layers. The lowest 2 are held at the bulk's places. Its cell has 64 Ir and 4 O, and one adsorbate on one side, which is 0.98 per nm².", "search": "The learned potential PET-MAD with D3 and another learned potential proposed poses from 240 starts and 48 further moves. DFT took a few steps in 10 trials, and went on to relax 2. The search was for the whole molecule, and didn't look for its reactions, whose products may lie much lower. Starts were put in contact, so a barrier may lie between the gas and a structure here.", "known_errors": "This sort of face wasn't checked against measurements. On others r²SCAN+rVV10 mostly bound small adsorbates too strongly, with mean errors of 23% for atoms, radicals and CO on bare metals, 31% for other molecules there and 41% on bare conducting compounds. Against the RPA on its own structures, on Cu, Ru, Mo and TiN, r²SCAN+rVV10 bound molecules more strongly by 0.42 eV on average (44%, in 38 cases), and atoms and radicals by 0.45 eV (12%, in 17). rev-vdW-DF2 did so by 21% and 13%. In 70 random cases, two searches that were at least as thorough as this one differed by over 0.05 eV in five (by up to 1.2 eV, or about 50%), and in a sixth only one of them found a minimum with the molecule whole. So a lower structure is missed in a few per cent or more. In 25 cases, 1.3 to 2 times the area moved the energy by 0.02 eV on average (1%), and 0.19 at most. On ten metallic faces two more held layers moved CO's and O's energies by 0.06 eV on average (2%), and by 0.13 at most. ", "adsorption_energy_eV": {"r²SCAN+rVV10": -1.66, "rev-vdW-DF2": -1.4, "vdW-DF2": -1.05}, "agreement": "The 3 functionals agree on the sign. They span 0.61 eV, or 37% of r²SCAN+rVV10's value.", "log10_of_the_desorption_rate_per_s": {"about": "Only an estimate, which takes the binding energy for the barrier. Its prefactor of 1e16 per second is assumed, and could be off by two or three powers of ten. Each 0.1 eV of error in the energy is about another, and r²SCAN+rVV10 mostly binds too strongly, so the true rate is probably higher, and may lie outside the range. A reaction may come first.", "150 °C": {"r²SCAN+rVV10": -4, "range_over_the_functionals": [-4, 3]}, "300 °C": {"r²SCAN+rVV10": 1, "range_over_the_functionals": [1, 7]}}, "in_r²SCAN+rVV10": {"geometry": {"about": "A bond here is a distance within 0.4 Å of the sum of two covalent radii, or 0.3 Å with H.", "binding": "Its N is bonded to 1 Ir of the surface.", "bonds_to_the_surface": {"adsorbate N (which had bonds to 3 C) to surface Ir": {"ang": [2.29], "bond_index_ICOBI": [0.35]}}, "height_of_its_lowest_N_over_the_outermost_O_ang": 1.22, "its_most_changed_bonds_free_and_adsorbed_ang": {"C–N": [[1.449, 1.486], [1.449, 1.486], [1.45, 1.486]], "C–H": [[1.106, 1.096], [1.106, 1.096], [1.106, 1.096], [1.091, 1.087]]}, "angles_free_and_adsorbed_deg": {"at its bonded N": [[110.8, 110.8, 110.8], [106.6, 106.6, 106.6]]}, "largest_move_in_the_slab_but_for_H_ang": {"Ir": 0.2}, "shortest_distance_to_its_periodic_images_ang": 6.65}, "parts_of_the_energy_eV": {"straining_the_slab": 0.26, "straining_the_adsorbate": 0.12, "joining_the_two_in_those_shapes": -2.04}, "rVV10's_term_within_the_whole_eV": -0.56, "bader_charges_e": {"net_on_the_adsorbate's_atoms": 0.25, "at_its_closest_bonds_before_and_after": {"adsorbate N (which had bonds to 3 C)": [-1.03, -0.98], "surface Ir": [-0.06, 0.11]}}, "dipole_of_the_free_adsorbate_debye": 0.49, "work_function_clean_and_covered_eV": [5.76, 4.51], "d_band_centre_of_the_clean_site_from_the_fermi_level_eV": {"Ir": -2.27}, "other_relaxed_structures": [{"binding": "1 of its H is bonded to 1 Ir of the surface.", "closest_bonds": ["adsorbate H (which had bonds to 1 C) to surface Ir, 1.78 Å"], "energy_from_the_same_zero_eV": -1.11}], "structure": {"about": "In Å, from the slab's nearest atom, with z along the outward normal.", "cell_ang": [[10.844, 0.0, 0.0], [-5.422, 9.391, 0.0], [0.0, 0.0, 29.0]], "adsorbate": ["C 1.18 -0.70 2.85", "N 0.00 0.00 2.29", "C -1.20 -0.68 2.86", "C 0.01 1.38 2.86", "H 1.19 -1.73 2.53", "H 2.09 -0.19 2.53", "H 1.12 -0.66 3.95", "H -2.10 -0.16 2.53", "H -1.14 -0.64 3.95", "H -1.22 -1.71 2.53", "H 0.90 1.90 2.53", "H 0.01 1.30 3.95", "H -0.88 1.91 2.53"], "nearest_atoms_of_the_slab": ["Ir 0.00 0.00 0.00", "O 2.73 1.58 1.08", "O -0.01 -3.15 1.08", "O -2.73 1.58 1.07", "Ir 1.41 -2.33 -0.15", "Ir -2.72 -0.06 -0.15", "Ir 1.30 2.39 -0.15", "Ir 2.72 -0.06 -0.15", "Ir -1.30 2.39 -0.15", "Ir -1.41 -2.32 -0.16"]}}, "as_the_other_functionals_relaxed_it": {"rev-vdW-DF2": {"lattice_longer_by_percent": 0.6, "bond_from_its_N_to_Ir_ang": 2.33}, "vdW-DF2": {"lattice_longer_by_percent": 4.0, "binding": "Its N is near enough to the surface's Ir for a long or partial bond.", "distance_from_its_N_to_Ir_ang": 2.54}}, "orbital_levels_from_the_vacuum_eV": {"about": "An empty level within 1.2 eV of the vacuum is left out.", "r²SCAN+rVV10": {"free_adsorbate": {"highest_filled": -5.11}}}, "runs_below": "They are those on the slab with its adsorbate, and any that ran out of memory. The references' had like inputs, and are left out with their warnings. The first steps were stopped after six on purpose, which the DFT code can call a failure.", "run_times": ["relaxations with a learned potential, and not DFT (81 atoms): 18 s on one shared H100.", "search for poses with the learned potential PET-MAD-S 1.6.0 and D3 (81 atoms): 1,173 s on 16 vCPUs (AMD EPYC).", "r²SCAN+rVV10 first steps from several poses in the DFT code, 3 runs (81 atoms): 864 to 1,713 s each on 8 vCPUs (AMD EPYC, Intel Xeon).", "r²SCAN+rVV10 relaxation (81 atoms): 1,091 s on 8 vCPUs (Intel Xeon).", "r²SCAN+rVV10 single point, 2 runs (81 atoms): 1,167 to 1,271 s each on 8 vCPUs (Intel Xeon).", "rev-vdW-DF2 relaxation (81 atoms): 166 s on 8 vCPUs (Intel Xeon).", "rev-vdW-DF2 single point (81 atoms): 112 s on 8 vCPUs (AMD EPYC).", "vdW-DF2 relaxation (81 atoms): 1,760 s on 8 vCPUs (Intel Xeon).", "vdW-DF2 single point (81 atoms): 342 s on 16 vCPUs (Intel Xeon)."]}